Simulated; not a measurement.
{"formula": "InVO4", "space_group": "C2/m", "property": "large polarons", "method": {"name": "r²SCAN, by Fröhlich's model and Feynman's solution of it, from the band masses, the Born charges and the vibrations at Γ", "program": "dft", "known_error": "In our tests on six simple semiconductors and halides, the electrons' coupling lay within 20% of the value that follows from measurements in five (listed by Devreese, arXiv:cond-mat/0004497) and was half of it in CuCl (whose measured phonon we took from memory), and holes, edges of d or f bands and compounds of Pb, Bi or Po weren't tested."}, "notes": ["Spin–orbit coupling is left out. Where an edge is made of the levels of In, other than s levels, it can change that carrier's mass severalfold, and the other values change with the mass.", "Masses are in electron masses, at the polar phonons' energy from each band edge, and α is the Fröhlich coupling. The model leaves out short-range forces, which can trap a carrier whatever its α.", "Here k is in the reciprocal vectors of the cell that is given.", "The remaining notes are on the crystal's structure and ground state.", "A real form can lie above another if it is made at high pressure or temperature. DFT can also misrank two forms, as r²SCAN puts rutile above anatase, and hcp Co above bcc.", "In our tests on thirteen oxides of pentavalent V, the gap in r²SCAN was from 13% narrower than the measured one to 30% wider, and more often wider."], "values": {"electron_frohlich_coupling": 4.58, "electron_polaron_binding_meV": 294, "electron_polaron_mass_m_e": 13, "hole_frohlich_coupling": 4.5, "hole_polaron_binding_meV": 291, "hole_polaron_mass_m_e": 13, "mean_longitudinal_polar_phonon_meV": 61}, "structure": {"cell": {"a": 10.306, "b": 9.429, "c": 7.058, "beta": 104.82}, "sites": [["In", "4g", 0, 0.1875, 0], ["In", "4i", 0.2112, 0, 0.3684], ["V", "4h", 0, 0.252, 0.5], ["V", "4i", 0.2732, 0, 0.905], ["O", "4i", 0.1412, 0, 0.0388], ["O", "4i", 0.2066, 0, 0.6622], ["O", "8j", 0.0479, 0.1553, 0.313], ["O", "8j", 0.1324, 0.3498, 0.6078], ["O", "8j", 0.1402, 0.3512, 0.027]], "relaxed_in": "r²SCAN", "starting_structure": "a calculated one from the Materials Project"}, "ground_state": {"method": "r²SCAN", "program": "dft", "energy_above_hull_meV_per_atom": 24, "magnetic_order": "none"}, "notes_on_the_results": {"notes": ["ε∞ is 3.85 and ε₀ is 9.58, and 1/ε∞ − 1/ε₀, as a mean over directions, is 0.156. The longitudinal polar modes that screen most lie between 23 and 130 meV. One mean stands for them only roughly.", "Electrons, at Γ: the conductivity mass is 3.5, and α uses ⟨√m⟩² = 3.4. Summed over the polar modes, α is 4.58, and with a mean phonon of 60 meV the length √(ħ/2mω) is 4.3 Å. The polaron is bound by 294 meV, and its mass is 13. With the band's anisotropy, the coupling adds to the polaron's mass, to first order, as α = 5.19 would in a round band. By direction and band, the masses run from about 2.1 to 12 or more, so one mass stands for them only roughly. So heavy a carrier, with so short a length, may really be a small polaron, which this model doesn't describe. The band is no ellipsoid, and by a rough estimate its warping could change the polaron's mass by a tenth to a fifth.", "Holes, at the zone-boundary point k = (1, 0, −0.5): the conductivity mass is 3.4, and α uses ⟨√m⟩² = 3.3. Summed over the polar modes, α is 4.50, and with a mean phonon of 60 meV the length √(ħ/2mω) is 4.3 Å. The polaron is bound by 291 meV, and its mass is 13. With the band's anisotropy, the coupling adds to the polaron's mass, to first order, as α = 5.24 would in a round band. By direction and band, the masses run from about 2.0 to 16 or more, so one mass stands for them only roughly. So heavy a carrier, with so short a length, may really be a small polaron, which this model doesn't describe. Another valley at the zone-boundary point k = (0, 0, 0.5), 0.10 eV further from the gap, is left out.", "Each band within 0.12 eV of an edge is calculated out to 0.4 Å⁻¹ from it, and interpolated smoothly between the calculated directions. The conductivity mass is from the carriers' mean squared speed in those bands, by Boltzmann's weights. Their kT is set to two fifths of the phonons' energy, so that a parabolic band's current would be carried at that energy.", "For the coupling and the range of masses, a band is taken as a parabola in each direction, which understates α and the polaron's mass where it flattens further out. Where it doesn't reach the phonons' energy, the parabola is fitted where it comes nearest to that, and is rough. In the coupling, a split-off band counts by its Boltzmann factor at 300 K, or is left out if it's over 0.04 eV away and flat in some direction. A polaron's mass is the conductivity mass times the factor that Feynman's whole solution gives for the ellipsoid that best fits its band.", "The remaining notes are on the crystal's structure and ground state.", "The crystal lies 24 meV per atom above another structure of this formula, a measured one (COD 2106117) in space group Cmcm."]}, "run_times": {"this_property": ["r²SCAN DFPT Γ-point phonons, permittivity and Born charges with their ground state (24 atoms, 36 k-points): 14 min on 16 vCPUs (AMD EPYC).", "r²SCAN single point with band energies, 5 runs (24 atoms, 36 k-points): from 5 s (bands at 20 k-points) to 29 s (bands at 105 k-points) on 16 vCPUs, summing to 63 s.", "r²SCAN single point with band energies (24 atoms, 36 k-points, bands at 169 k-points): 2.5 min on 4 vCPUs (Intel Xeon).", "Together these used 4.3 vCPU-hours."]}}